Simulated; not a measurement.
{"formula": "Ba2PdBi5", "space_group": "I4mm", "property": "electric field gradients and quadrupole couplings", "method": {"name": "r²SCAN+rVV10", "program": "our DFT code", "known_error": "In our tests on 74 crystals, 83 quadrupole couplings of various elements lay typically 10% from the measured ones, and within 25% four times in five, though small ones can be far off."}, "notes": ["The gradients are for atoms at rest. Vzz is the tensor's principal value of largest size. A coupling is the size of eQVzz/h, for the isotope's tabulated quadrupole moment Q (Stone, IAEA, INDC(NDS)-0833, 2021, and for Bi arXiv:2503.19488). A site's number counts its element's sites in the structure's order. The gradients are calculated with harder PAW data than usual, which can change the gradients at elements other than Bi by about a tenth.", "Spin–orbit coupling is left out, which can move the gradients at and beside Bi. In our tests it moved some heavy elements' by next to nothing, and Bi's in Bi₂Se₃ by over half.", "The gradient at Pd is what is left of large parts that cancel. In our repeats of gradients over 0.3 × 10²¹ V/m² that passed our other checks, our DFT code's and VASP's sizes differed by over a quarter at 3 of 36 sites of Pd and 12 of 55 of Pt."], "caution": "Some of these results are doubtful; see the notes after them.", "structure": {"cell": {"a": 7.129, "c": 10.737}, "sites": [["Ba", "4b", 0, 0.5, 0], ["Pd", "2a", 0, 0, 0.1782], ["Bi", "2a", 0, 0, 0.4531], ["Bi", "8c", 0.2369, 0.2369, 0.7479]], "relaxed_in": "r²SCAN+rVV10", "starting_structure": "a calculated one from the Alexandria database"}, "values": {"sites": {"Ba": {"Vzz_1e21_V_per_m2": 3.84, "asymmetry": 0.06, "isotope": "137Ba", "quadrupole_coupling_size_MHz": 21.9, "highest_NQR_line_MHz": 11.0}, "Pd": {"Vzz_1e21_V_per_m2": 2.16, "asymmetry": 0.0, "isotope": "105Pd", "quadrupole_coupling_size_MHz": 34.4, "highest_NQR_line_MHz": 10.3}, "Bi1": {"Vzz_1e21_V_per_m2": 59.8, "asymmetry": 0.0, "Vzz_axis": "along c (towards a neighbouring Pd)", "isotope": "209Bi", "quadrupole_coupling_size_MHz": 611, "highest_NQR_line_MHz": 102}, "Bi2": {"Vzz_1e21_V_per_m2": -64.2, "asymmetry": 0.55, "Vzz_axis": "at 59° to its shortest bond (to Pd)", "isotope": "209Bi", "quadrupole_coupling_size_MHz": 655, "highest_NQR_line_MHz": 106}}}, "ground_state": {"method": "r²SCAN+rVV10", "program": "our DFT code", "energy_above_hull_meV_per_atom": 112, "magnetic_order": "none"}, "notes_on_the_results": {"notes": ["By Löwdin's projections, Bi1's p orbital along the axis of Vzz holds 0.92 electrons, and the two across it 1.12 each on average; Bi2's p orbital along the axis of Vzz holds 1.29 electrons, and the two across it 1.00 each on average. These counts move charge from anions to cations, so they compare only between sites with like neighbours, and to about 0.03 electron. In our tests such counts followed large changes of a gradient, but not always those of about 10%.", "At Ba and Pd, a coarser mesh of k-points may change the gradient by up to a quarter, or by 0.04 × 10²¹ V/m² where it is small."]}, "run_times": {"this_property": ["Our DFT code, r²SCAN+rVV10 single point with electric field gradients, 2 runs (8 atoms, 800 eV cutoff): 95 s (9×9×9 k-mesh) and 2.0 min (1,600 k-points) on 16 vCPUs (Intel Xeon).", "Our DFT code, r²SCAN+rVV10 single point (8 atoms, 7×7×7 k-mesh): 66 s on 4 vCPUs (Intel Xeon).", "Together these used 63 vCPU-minutes."]}}